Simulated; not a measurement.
{"formula": "ErPt2Si2", "space_group": "I4/mmm", "property": "orbital make-up of the electronic states", "method": {"name": "r²SCAN, with Löwdin's projections of the states", "program": "our DFT code", "known_error": "In our tests on 61 crystals, our DFT code and VASP agreed within 0.05 eV on a centre and 1 point on a share nine times in ten, but another choice of orbitals often changes a share by 10 to 60% of itself, and typically moves a centre by 0.1 eV, or by 0.3 for an early metal's d and 0.7 for a metal's p."}, "notes": ["Our DFT code projects the states on free atoms' orbitals, made orthogonal by Löwdin's method, and our own script averages over energy, so counts and shares are approximate.", "A shell's centre is the mean energy of the middle 80% of its filled states, over all its element's atoms, and its marks are the means around their 10% and 90% points. Its count includes its share of the bonds, so a formally empty shell has one too.", "Energies are from the Fermi level, and states are counted down to −12 eV, or −17 for Er 5d and Si 3p. A shell may have gaps between its marks, so its centre is a mean and needn't be a level. Weight in a distant band can pull a mark far out, and the centre too.", "Densities of states are of both spins, and are converged to about 5%, except beside narrow peaks and in dips. Those at the Fermi level are averaged over about 0.1 eV, so beside a steep edge they take in its tail.", "The rest of the states lies in shells that aren't named, such as most elements' outer s, or in no orbital, as between the atoms. Most metals' empty p shells aren't projected on, so their neighbours' counts and shares take in part of that weight.", "The d shell of Er is wide enough to take in part of the neighbours' states, so its weight in the filled states and at the Fermi level can be too high.", "These states are calculated without spin–orbit coupling, which would split Pt 5d.", "The remaining notes are on the crystal's structure and ground state.", "Er is calculated as trivalent, with its 4f electrons held in the core, so their moment and levels are left out. Its PAW file is pslibrary's, regenerated with an added f projector that was set by agreement with VASP.", "The ground state's values with spin–orbit coupling are our DFT code's without it, plus the changes that VASP finds in r²SCAN, since our DFT code can't add it with our PAW files that hold 4f electrons in the core."], "caution": "The crystal's structure or ground state is in some doubt; see the notes after the results.", "structure": {"cell": {"a": 4.152, "c": 9.785}, "sites": [["Er", "2a", 0, 0, 0], ["Pt", "4d", 0, 0.5, 0.25], ["Si", "4e", 0, 0, 0.3823]], "relaxed_in": "r²SCAN", "starting_structure": "a calculated one from the Materials Project"}, "values": {"filled_shells": {"Er 5d": {"electrons_per_atom": 2.1, "centre_eV": -3.17, "lower_mark_eV": -8.7, "upper_mark_eV": -0.3}, "Pt 5d": {"electrons_per_atom": 9.0, "centre_eV": -4.43, "lower_mark_eV": -6.7, "upper_mark_eV": -1.9}, "Si 3p": {"electrons_per_atom": 3.0, "centre_eV": -4.58, "lower_mark_eV": -7.9, "upper_mark_eV": -0.9}}, "states_at_the_fermi_level_per_eV_per_atom": 0.52, "mean_states_per_eV_per_atom_in_ranges_from_the_fermi_level": {"−1.5 to 0 eV": 0.45, "−0.3 to 0 eV": 0.63, "0 to 0.3 eV": 0.41, "0 to 1.5 eV": 0.3}, "shares_at_the_fermi_level_percent": {"Pt 5d": 38, "Si 3p": 26, "Er 5d": 24, "the rest": 13}, "states_at_the_fermi_level_per_eV_per_atom_of_its_element": {"Er 5d": 0.62, "Pt 5d": 0.5, "Si 3p": 0.33}}, "ground_state": {"method": "r²SCAN", "program": "our DFT code", "energy_above_hull_meV_per_atom": 67, "magnetic_order_without_4f_moments": "none"}, "notes_on_the_results": {"notes": ["Within 1.5 eV of the Fermi level the density of states, per eV and atom and averaged over about 0.1 eV, is highest (0.64) at −0.15 eV. It stays above half of that from −0.97 to +0.38 eV. Within 1.5 eV of the Fermi level it is lowest (0.19) at the upper end of that range.", "The remaining notes are on the crystal's structure and ground state.", "The crystal lies 67 meV per atom above another structure of this formula, one from the Materials Project in space group P4/nmm."]}, "run_times": {"this_property": ["Our DFT code, r²SCAN single point with density of states (5 atoms, 9×9×9 k-mesh, 17×17×17 k-mesh for the density of states): 27 s on 4 vCPUs (AMD EPYC)."]}}